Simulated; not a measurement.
{"formula": "Rb2Pb(SeO4)2", "space_group": "R-3m", "property": "relaxed structure and formation energy", "method": {"name": "r²SCAN", "program": "dft", "known_error": "On oxides and halides in our tests, it missed measured formation enthalpies by 0.07 eV per atom and volumes by 1% on average. Its competing phases and elements may have used any of our builds. Put on one zero, their energies agreed within 0.13 meV per atom in nine of ten, but about one magnetic run in fifty ended in another state."}, "notes": ["The values with spin–orbit coupling rest on a further run, with no atom moved. All the others leave it out. In our tests on four compounds of Pb, formation energies lay 0.12 eV per atom below measured enthalpies on average without the coupling, and 0.03 below with it.", "The hull is built from a list of measured and predicted phases of these elements, in the same method. Most of those were relaxed by a learned potential and then loosely by DFT, which in a few left the potential's cell as it was.", "Without spin–orbit coupling, which lowers free atoms of Tl, Pb, Bi and Po, the cohesive energy is too high.", "A label such as O1 counts that element's sites, in the structure's order.", "The formation energy is relative to bcc Rb, fcc Pb, trigonal Se and O₂ molecules.", "Our list of phases has no other structure of this formula, so none was compared.", "The gap in r²SCAN is typically 20 to 30% too narrow, by our tests.", "With spin–orbit coupling a gap in r²SCAN is usually too narrow, so it needn't be nearer the real one than the gap without."], "caution": "Some of these results are doubtful; see the notes after them.", "values": {"formation_energy_eV_per_atom": -1.331, "energy_above_hull_meV_per_atom": 0, "cohesive_energy_eV_per_atom": 3.8, "band_gap_eV": 4.29, "gap_is_direct": false, "least_direct_gap_eV": 4.73, "density_g_per_cm3": 5.2, "volume_Å3_per_atom": 16.33, "magnetic_order": "none", "formation_energy_with_spin_orbit_eV_per_atom": -1.301, "band_gap_with_spin_orbit_eV": 3.92, "least_direct_gap_with_spin_orbit_eV": 4.31, "dimensions_of_bonding": 3, "is_polar": false, "nearest_neighbours_Å": {"Se–O": 1.63, "Pb–O": 2.66, "Rb–O": 2.73}, "neighbours": {"Rb": "10 O (1 at 2.73, 3 at 2.99 and 6 at 3.06 Å)", "Pb": "6 O at 2.66 Å", "Se": "4 O (1 at 1.63 and 3 at 1.66 Å) [SeO₄ tetrahedron]", "O1": "1 Se at 1.63 Å and 1 Rb at 2.73 Å", "O2": "1 Se at 1.66 Å, 1 Pb at 2.66 Å (Se–O–Pb 112°) and 3 Rb (1 at 2.99 and 2 at 3.06 Å)"}, "shortest_distances_of_other_pairs_Å": {"Rb–Rb": 3.63}, "lowest_mixture_of_other_formulas": [{"formula": "Rb2SeO4", "space_group": "Pnma", "share_of_atoms": 0.538, "formation_energy_eV_per_atom": -1.547, "structure_is_from": "the Materials Project"}, {"formula": "PbSeO4", "space_group": "P2_1/c", "share_of_atoms": 0.462, "formation_energy_eV_per_atom": -1.043, "structure_is_from": "the Materials Project"}], "energy_above_that_mixture_meV_per_atom": -16}, "structure": {"cell": {"a": 5.783, "c": 21.987}, "sites": [["Rb", "6c", 0, 0, 0.1988], ["Pb", "3a", 0, 0, 0], ["Se", "6c", 0, 0, 0.3975], ["O", "6c", 0, 0, 0.3232], ["O", "18h", 0.1556, 0.8444, 0.5771]], "relaxed_in": "r²SCAN", "before_relaxation": {"source": "a calculated one from the Materials Cloud three-dimensional crystals database, as copied in the data set Massive Atomic Diversity", "space_group": "R-3m", "cell": {"a": 5.768, "c": 21.949}, "sites": [["Rb", "6c", 0, 0, 0.1995], ["Pb", "3a", 0, 0, 0], ["Se", "6c", 0, 0, 0.3973], ["O", "6c", 0, 0, 0.3223], ["O", "18h", 0.1572, 0.8428, 0.5769]]}}, "notes_on_the_results": {"notes": ["A learned potential took the relaxation's first steps, and DFT finished it. Its relaxation looked for no distortion of lower symmetry, except any that an order of spins or orbitals brings. A separate calculation of its harmonic phonons, in the same method, gave an imaginary mode. That may mean that the crystal would distort at 0 K. These values are for the structure as given.", "Through its 6 O, Pb shares corners with 6 Se. Through its 4 O, Se shares corners with 3 Pb. That count leaves out Rb.", "The relaxed crystal is itself among the listed phases, one from our own calculations.", "No moments survive from a start with parallel spins.", "The band gap is indirect, from a point near k = (0.29, 0.36, 0.85) to the zone-boundary point k = (0, 0, 1.5). The least direct gap lies at the zone-boundary point k = (0, 0, 1.5). Here k is in the reciprocal axes of the conventional cell."]}, "run_times": {"relaxation_and_ground_state": ["r²SCAN single point, 2 runs (13 atoms): 6 s (49 k-points, spin-polarised) and 6 s (36 k-points) on 4 vCPUs (AMD EPYC).", "r²SCAN relaxation (13 atoms, 49 k-points, 6 steps): 7 s on 4 vCPUs (AMD EPYC).", "r²SCAN relaxation (13 atoms, 196 k-points, 2 steps): 7 s on 16 vCPUs (AMD EPYC).", "r²SCAN single point with band energies, 3 runs (13 atoms, 50 k-points): from 9 s (bands at 49 k-points) to 10 s (bands at 33 k-points) on 4 vCPUs (AMD EPYC), summing to 28 s.", "r²SCAN+SOC single point with band energies, 2 runs (13 atoms, 36 k-points): 6 s (bands at 9 k-points) and 7 s (with a search for the band edges over many further k-points) on 16 vCPUs (AMD EPYC).", "Together these used 8.5 vCPU-minutes."]}}